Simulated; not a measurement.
{"formula": "Na2MnGe2Se6", "space_group": "I4/mcm", "property": "relaxed structure and ground state", "method": {"name": "optB86b-vdW", "program": "VASP 6.6.1", "in_general": "The crystal is relaxed with density functional theory in VASP, a plane-wave PAW code, using optB86b-vdW, a nonlocal van der Waals functional, with spin. DFT starts from a learned potential's guess (PET-MAD or PET-OMat) where that lies near the starting structure, and from the starting structure too where the guess goes far. A few collinear magnetic orders are tried wherever a moment survives, and the relaxation keeps the starting symmetry unless such an order lowers it. All this is at 0 K, for perfectly ordered crystals, without zero-point energy, spin–orbit coupling or a Hubbard U. VASP gives the energies, forces and stresses, and our own optimiser moves the atoms and the cell, with the stress corrected for the finite cutoff.", "caveats": ["This functional's exchange is a GGA's, which makes a magnetic insulator's gap far too narrow, or closes it. In our test rev-vdW-DF2 gave NiCl₂ 1.0 eV, where HSE06 gave 4.2."]}, "notes": ["This functional's exchange is a GGA's, which makes a magnetic insulator's gap far too narrow, or closes it. In our test rev-vdW-DF2 gave NiCl₂ 1.0 eV, where HSE06 gave 4.2."], "structure": {"cell": {"a": 7.739, "c": 18.925}, "sites": [["Na", "8f", 0, 0, 0.1094], ["Mn", "4b", 0, 0.5, 0.25], ["Ge", "8g", 0, 0.5, 0.0856], ["Se", "8h", 0.1673, 0.6673, 0], ["Se", "16l", 0.1735, 0.6735, 0.3392]], "relaxed_in": "optB86b-vdW", "starting_structure": "a measured one from the Crystallography Open Database", "before_relaxation": {"space_group": "I4/mcm", "cell": {"a": 7.772, "c": 19.077}, "sites": [["Na", "8f", 0, 0, 0.113], ["Mn", "4b", 0, 0.5, 0.25], ["Ge", "8g", 0, 0.5, 0.0842], ["Se", "8h", 0.1624, 0.6624, 0], ["Se", "16l", 0.1705, 0.6705, 0.3423]]}}, "values": {"volume_Å3_per_atom": 25.76, "density_g_per_cm3": 4.22, "formation_energy_eV_per_atom": -0.558, "band_gap_eV": 0.95, "least_direct_gap_eV": 0.99, "magnetic_order": "antiferromagnetic", "net_spin_moment_μB_per_formula_unit": 0.0, "largest_atomic_spin_moment_μB": 4.1}, "measured": ["Measured at 153 K: a = 7.772 Å and c = 19.077 Å (Zhou et al., Journal of Materials Chemistry C, 2016; COD 7235124). The relaxed volume is 1.6% smaller. In the measured cell, the relaxed fractional coordinates put every atom within 0.07 Å of its measured place."], "notes_on_the_results": {"notes": ["Relaxed Na₂MnGe₂Se₆: space group I4/mcm, 22 atoms in the primitive cell, 25.76 Å³ per atom, 4.22 g/cm³", "Neighbours: Na has 8 Se (4 at 3.02 and 4 at 3.55 Å). Mn has 4 Se at 2.54 Å [MnSe₄ tetrahedron, angles 97 to 116°]. Ge has 4 Se (2 at 2.37 and 2 at 2.44 Å) [GeSe₄ tetrahedron, angles 97 to 113°]. Se1 has 2 Ge at 2.44 Å (83° apart) and 4 Na at 3.55 Å. Se2 has 1 Ge at 2.37 Å, 1 Mn at 2.54 Å (Ge–Se–Mn 78°) and 2 Na at 3.02 Å. The shortest Mn–Ge distance is 3.11 Å, Ge–Ge 3.24 Å and Na–Ge 3.90 Å.", "DFT ends in this structure both from the starting structure and from a learned potential's guess.", "Formation energy: −0.558 eV per atom, from bcc Na (space group Im-3m), antiferromagnetic γ-Mn (space group I4/mmm, not its usual form), Ge (space group Fd-3m) and trigonal Se (space group P3_121).", "Magnetism: antiferromagnetic, with no net moment. Spins are opposed in all of the Mn–Mn pairs at 5.47 Å and in none at 7.74 Å. The spins form alternating (100) layers, 3.9 Å apart. The moments within atomic spheres, whose radii are about 0.4 of each atom's shortest bond and so grow with it, are Mn ±4.10 μB.", "This is the lowest state found from seven collinear starts. On the structure relaxed from parallel spins, rougher runs with fewer k-points give the states these energies in meV per Mn, by the share of Mn–Mn pairs that are opposed: this order (all at 5.47 Å and none at 9.46 Å), −17.7; half at 5.47 Å and half at 9.46 Å, −14.5; none at 5.47 Å and all at 9.46 Å, −13.3; half at 5.47 Å and all at 9.46 Å, −9.9; parallel, 0. With the full k-points, and relaxed only where that promised a gain, this state lies 19.7 meV per Mn below parallel spins. Relaxing this order promised next to no gain, so its structure is the one to which the parallel start relaxed. The list leaves out further states, from −9.8 up.", "Band gap (optB86b-vdW): 0.95 eV, indirect. The least direct gap is 0.99 eV. That is in the zone of the magnetic cell, which is twice as large as the crystal's primitive cell and folds its bands."]}, "run_times": {"this_calculation": ["VASP, optB86b-vdW single point, 14 runs (spin-polarised): from 77 s (22 atoms, 9 k-points, light settings) to 16 min (44 atoms, 16 k-points) on 32 vCPUs, summing to 73 min.", "The learned potential PET-OMat, finite-difference Hessian to precondition DFT's relaxation, 3 runs (22 atoms): 7 to 9 s each on 4 vCPUs (AMD EPYC), summing to 24 s.", "VASP, optB86b-vdW relaxation, 3 runs (22 atoms, spin-polarised): from 3.2 min (9 k-points, 3 steps) to 9.7 min (16 k-points, 5 steps) on 32 vCPUs (AMD EPYC), summing to 18 min.", "VASP, optB86b-vdW single point with band energies (44 atoms, 16 k-points, bands at 53 k-points, spin-polarised): 77 min on 32 vCPUs (AMD EPYC).", "Together these used 90 vCPU-hours."]}}